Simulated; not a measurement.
{"formula": "C28H34N8O8S2", "space_group": "P-1", "property": "orbital make-up of the electronic states", "method": {"name": "r²SCAN+rVV10, with Löwdin's projections of the states", "program": "our DFT code", "known_error": "In our tests on 61 crystals, our DFT code and VASP agreed within 0.05 eV on a centre and 1 point on a share nine times in ten, but another choice of orbitals often changes a share by 10 to 60% of itself, and typically moves a centre by 0.1 eV, or by 0.3 for an early metal's d and 0.7 for a metal's p."}, "notes": ["Our DFT code projects the states on free atoms' orbitals, made orthogonal by Löwdin's method, and our own script averages over energy, so counts and shares are approximate.", "A shell's centre is the mean energy of the middle 80% of its filled states, over all its element's atoms, and its marks are the means around their 10% and 90% points. Its count includes its share of the bonds, so a formally empty shell has one too.", "Energies are from the valence-band top, and states are counted down to −12 eV. A shell may have gaps between its marks, so its centre is a mean and needn't be a level. Weight in a distant band can pull a mark far out, and the centre too.", "The shares of the highest filled and the lowest empty state are means over any states that are degenerate with them. Those within 0.3 eV can differ, since a flatter band nearby can outweigh that state.", "The rest of the states lies in shells that aren't named, such as most elements' outer s, or in no orbital, as between the atoms.", "The remaining notes are on the crystal's structure and ground state.", "In a crystal of molecules, the gap in r²SCAN+rVV10 was typically 35 to 45% narrower than by G₀W₀ in our tests."], "caution": "Some of these results are doubtful; see the notes after them.", "values": {"filled_shells": {"C 2p": {"electrons_per_atom": 2.7, "centre_eV": -4.92, "lower_mark_eV": -9.5, "upper_mark_eV": -1.1}, "H 1s": {"electrons_per_atom": 0.6, "centre_eV": -6.44, "lower_mark_eV": -10.2, "upper_mark_eV": -3.1}, "O 2p": {"electrons_per_atom": 4.7, "centre_eV": -3.76, "lower_mark_eV": -7.7, "upper_mark_eV": -1.4}, "N 2p": {"electrons_per_atom": 3.9, "centre_eV": -5.25, "lower_mark_eV": -9.8, "upper_mark_eV": -0.9}, "S 3p": {"electrons_per_atom": 1.4, "centre_eV": -6.94, "lower_mark_eV": -10.0, "upper_mark_eV": -4.7}}, "shares_within_0.3_eV_of_the_valence_band_top_percent": {"C 2p": 39, "N 2p": 34, "O 2p": 16, "H 1s": 2, "the rest": 10}, "shares_within_0.3_eV_of_the_conduction_band_bottom_percent": {"N 2p": 49, "C 2p": 47, "the rest": 3}, "shares_of_the_highest_filled_state_percent": {"N 2p": 68, "C 2p": 12, "H 1s": 1, "the rest": 19}, "shares_of_the_lowest_empty_state_percent": {"N 2p": 49, "C 2p": 48, "H 1s": 1, "the rest": 3}}, "structure": {"cell": {"a": 6.039, "b": 7.249, "c": 17.479, "alpha": 88.76, "beta": 98.18, "gamma": 97.16}, "sites": [["C", "2i", -0.0013, 0.263, 0.303], ["C", "2i", 0.0433, 0.6771, 0.6264], ["C", "2i", 0.0632, 0.2429, 0.0771], ["C", "2i", 0.1254, 0.4359, 0.4205], ["C", "2i", 0.127, 0.2462, 0.7309], ["C", "2i", 0.1425, 0.1994, 0.6559], ["C", "2i", 0.2081, 0.3145, 0.2785], ["C", "2i", 0.3011, 0.2162, 0.7897], ["C", "2i", 0.3363, 0.4843, 0.3965], ["C", "2i", 0.3314, 0.1235, 0.6389], ["C", "2i", 0.3767, 0.4249, 0.3253], ["C", "2i", 0.4756, 0.9846, 0.457], ["C", "2i", 0.4946, 0.9067, 0.3024], ["C", "2i", 0.4891, 0.1404, 0.7731], ["H", "2i", -0.0191, 0.306, 0.744], ["H", "2i", 0.0111, 0.2211, 0.6089], ["H", "2i", 0.0641, 0.5241, 0.0781], ["H", "2i", 0.1317, 0.8234, 0.7338], ["H", "2i", 0.1132, 0.9718, 0.0771], ["H", "2i", 0.2048, 0.7148, 0.6066], ["H", "2i", 0.2357, 0.9238, 0.9217], ["H", "2i", 0.2393, 0.6871, 0.9049], ["H", "2i", 0.2407, 0.2672, 0.2232], ["H", "2i", 0.3263, 0.4487, 0.0791], ["H", "2i", 0.3187, 0.1261, 0.0419], ["H", "2i", 0.3264, 0.8825, 0.443], ["H", "2i", 0.3473, 0.9656, 0.3145], ["H", "2i", 0.3765, 0.8822, 0.181], ["H", "2i", 0.4664, 0.5686, 0.4343], ["H", "2i", 0.4461, 0.1153, 0.4268], ["H", "2i", 0.4611, 0.5348, 0.6938], ["O", "2i", 0.0476, 0.2545, 0.8945], ["O", "2i", 0.3306, 0.0842, 0.5636], ["O", "2i", 0.3749, 0.4831, 0.8906], ["O", "2i", 0.4257, 0.1685, 0.936], ["N", "2i", 0.099, 0.5115, 0.4919], ["N", "2i", 0.1507, 0.795, 0.9114], ["N", "2i", 0.1554, 0.4179, 0.0721], ["N", "2i", 0.1889, 0.1044, 0.0732], ["S", "2i", 0.2869, 0.2849, 0.8848]], "relaxed_in": "r²SCAN+rVV10", "starting_structure": "a measured one from the Crystallography Open Database"}, "ground_state": {"method": "r²SCAN+rVV10", "program": "our DFT code", "energy_above_hull_meV_per_atom": 194, "magnetic_order": "none"}, "notes_on_the_results": {"notes": ["What a shell has below the lowest energy that is counted, as in the 2s bands of N, O and F, is left out, so its count can be short. That limit may run through a band here, so the marks and centres of H 1s and S 3p may depend on it."]}, "run_times": {"this_property": ["Our DFT code, r²SCAN+rVV10 single point with density of states (80 atoms, 60 k-points, 320-point k-mesh for the density of states): 7.6 min on 16 vCPUs (Intel Xeon)."]}}